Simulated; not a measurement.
{"formula": "CsTl2AgCl4", "space_group": "Cmcm", "property": "Bader charges", "method": {"name": "r²SCAN+rVV10, with Bader's analysis of the density", "program": "our DFT code", "known_error": "In our tests on over 100 crystals, our DFT code's and VASP's mean charges of an element differed by 0.01 e in the median, and by about 0.3 e at most, in perchlorates, where our DFT code's match a calculation with all the electrons."}, "notes": ["Sites are numbered by element in the order of the structure's list, and are given only where an element's atoms differ by 0.05 e or more.", "A Bader charge is not an oxidation state: in a salt it's usually smaller, and in an alloy it also counts how the atoms share the space.", "Our own script averages the atoms' charges, and gives any maximum of the density on a bond between two like atoms of a non-metal or metalloid to those atoms.", "The values leave out spin–orbit coupling.", "The remaining notes are on the crystal's structure and ground state.", "r²SCAN+rVV10 puts Cu's and Ag's filled d levels too high, so such a compound's gap is typically 1 to 2 eV too narrow, and can close."], "structure": {"cell": {"a": 4.392, "b": 15.262, "c": 15.427}, "sites": [["Cs", "4c", 0, 0.1063, 0.25], ["Tl", "8f", 0, 0.3672, 0.0507], ["Ag", "4c", 0, 0.8403, 0.25], ["Cl", "4a", 0, 0, 0], ["Cl", "4c", 0, 0.4314, 0.25], ["Cl", "8f", 0, 0.2723, 0.6252]], "relaxed_in": "r²SCAN+rVV10", "starting_structure": "a calculated one from the Alexandria database"}, "values": {"mean_charges_e": {"Cs": 0.87, "Tl": 0.73, "Ag": 0.54, "Cl": -0.72}, "charges_of_unlike_sites_e": {"Cl1": -0.74, "Cl2": -0.68, "Cl3": -0.72}, "mean_basin_volumes_Å3": {"Cs": 38.9, "Tl": 31.5, "Ag": 22.6, "Cl": 33.1}}, "ground_state": {"method": "r²SCAN+rVV10", "program": "our DFT code", "energy_above_hull_meV_per_atom": 39, "magnetic_order": "none"}, "run_times": {"this_property": ["Our DFT code, r²SCAN+rVV10 single point with Bader charges (16 atoms, 80 k-points): 17 s on 16 vCPUs (Intel Xeon)."]}}